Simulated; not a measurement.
{"formula": "LiTaO3", "space_group": "R3c", "property": "relaxed structure and ground state", "method": {"name": "RPBE", "program": "dft", "in_general": "The crystal is relaxed with density functional theory in a plane-wave PAW code, using RPBE, a GGA functional, with spin. DFT starts from a learned potential's guess (PET-MAD or PET-OMat) where that lies near the starting structure, and from the starting structure too where the guess goes far. A few collinear magnetic orders are tried wherever a moment survives, and the relaxation keeps the starting symmetry unless such an order lowers it. All this is at 0 K, for perfectly ordered crystals, without zero-point energy, spin–orbit coupling, a Hubbard U or long-range dispersion forces."}, "values": {"volume_Å3_per_atom": 11.17, "density_g_per_cm3": 7.02, "formation_energy_eV_per_atom": -2.556, "band_gap_eV": 3.82, "least_direct_gap_eV": 3.82, "magnetic_order": "none"}, "structure": {"cell": {"a": 5.248, "c": 14.044}, "sites": [["Li", "6a", 0, 0, 0], ["Ta", "6a", 0, 0, 0.218], ["O", "18b", 0.0535, 0.3416, 0.2859]], "relaxed_in": "RPBE", "starting_structure": "a measured one from the Crystallography Open Database", "before_relaxation": {"space_group": "R3c", "cell": {"a": 5.154, "c": 13.783}, "sites": [["Li", "6a", 0, 0, 0], ["Ta", "6a", 0, 0, 0.2201], ["O", "18b", 0.0495, 0.3434, 0.289]]}}, "measured": ["Measured at 293 K: a = 5.154 Å and c = 13.783 Å (Hsu et al., Acta Crystallographica B, 1997; COD 2101846). The relaxed volume is 5.6% larger. In the measured cell, the relaxed fractional coordinates put every atom within 0.04 Å of its measured place."], "notes_on_the_results": {"notes": ["Relaxed LiTaO₃: space group R3c, 10 atoms in the primitive cell, 11.17 Å³ per atom, 7.02 g/cm³", "Neighbours: Li has 6 O (3 at 2.12 and 3 at 2.32 Å) [LiO₆ octahedron, angles 74 to 111°]. Ta has 6 O (3 at 1.92 and 3 at 2.12 Å) [TaO₆ octahedron, uneven bonds, angles 82 to 98°]. O has 2 Ta at 1.92 and 2.12 Å and 2 Li at 2.12 and 2.32 Å. The shortest Li–Ta distance is 3.06 Å, Li–Li 3.83 Å and Ta–Ta 3.83 Å.", "Formation energy: −2.556 eV per atom, from bcc Li (space group Im-3m), bcc Ta (space group Im-3m) and O₂ molecules.", "Magnetism: no moments survive from a start with parallel spins.", "Band gap (RPBE): 3.82 eV, direct, at Γ. The valence bands are as high at a point near k = (0, 0, 0.37), to within 0.01 eV. Here k is in the reciprocal axes of the conventional cell."]}, "run_times": {"this_calculation": ["RPBE single point, 2 runs (10 atoms): 4 s (108 k-points, spin-polarised) and 5 s (7×7×7 k-mesh) on 4 vCPUs (AMD EPYC).", "RPBE relaxation (10 atoms, 108 k-points, 8 steps): 7 s on 4 vCPUs (AMD EPYC).", "RPBE single point with band energies, 4 runs (10 atoms, 108 k-points): from 4 s (bands at 11 k-points) to 6 s (bands at 66 k-points) on 4 vCPUs (AMD EPYC), summing to 18 s.", "Together these used 2.3 vCPU-minutes."]}}